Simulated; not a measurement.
{"formula": "TiSb(PO4)3", "space_group": "R3c", "property": "Mössbauer parameters", "of": {"nucleus": "121Sb"}, "method": {"name": "r²SCAN", "program": "dft", "known_error": "In our tests its isomer shifts missed 16 measured ones by 0.5 mm/s on average, and its quadrupole couplings missed 83 measured ones of various elements, three of them Sb's, by 10% in the median."}, "notes": ["The parameters are for atoms at rest. Velocities are for the γ ray of 37.13 keV. The coupling is eQVzz, for the ground level's tabulated quadrupole moment Q of −543 mb (Stone, IAEA, INDC(NDS)-0833, 2021).", "The isomer shift is against InSb, from the density at the nucleus by a straight line that is fitted to the measured shifts of 16 sites. In our tests that line put InSb itself at +0.47 mm/s, and not at zero. How well it ranks similar crystals hasn't been tested.", "Spin–orbit coupling is left out, which can move the gradients at and beside Sb. In our tests it moved some heavy elements' by next to nothing, and Bi's in Bi₂Se₃ by over half.", "The remaining notes are on the crystal's structure and ground state.", "In a wide-gap oxide of Ti, V, Nb, Ta, Mo or W, the gap in r²SCAN is typically 0 to 15% below the measured edge of absorption, by our tests."], "structure": {"cell": {"a": 8.542, "c": 21.921}, "sites": [["Ti", "6a", 0, 0, 0.0019], ["Sb", "6a", 0, 0, 0.2169], ["P", "18b", 0.0498, 0.3804, 0.277], ["O", "18b", 0.0246, 0.1951, 0.555], ["O", "18b", 0.0323, 0.1926, 0.2715], ["O", "18b", 0.1679, 0.4568, 0.3351], ["O", "18b", 0.1623, 0.4682, 0.6204]], "relaxed_in": "r²SCAN", "starting_structure": "a calculated one from the Materials Project"}, "values": {"sites": {"Sb": {"isomer_shift_mm_per_s": 10.56, "quadrupole_coupling_mm_per_s": -0.34, "Vzz_1e21_V_per_m2": 0.78, "asymmetry": 0, "Vzz_axis": "along c"}}}, "ground_state": {"method": "r²SCAN", "program": "dft", "energy_above_hull_meV_per_atom": 0, "magnetic_order": "none"}, "notes_on_the_results": {"notes": ["By Löwdin's projections, Sb's valence shell holds 0.88 s and 1.65 p electrons, of which the p orbital along the axis of Vzz holds 0.55 electrons, and the two across it 0.55 each on average. These counts move charge from anions to cations, so they compare only between sites with like neighbours, and to about 0.03 electron. In our tests an imbalance of under 0.2 electron followed the gradient poorly. In a few test crystals an s electron was worth about −19 mm/s of shift, and a p electron +1."]}, "run_times": {"this_property": ["r²SCAN single point with electric field gradients (34 atoms, 108 k-points): 15 s on 16 vCPUs (AMD EPYC).", "r²SCAN single point (34 atoms, 108 k-points): 17 s on 16 vCPUs (AMD EPYC).", "Together these used 8.5 vCPU-minutes."]}}